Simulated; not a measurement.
{"formula": "Ba2SnTe2F2", "space_group": "P-4m2", "property": "effective masses", "method": {"name": "r²SCAN+rVV10 without spin–orbit coupling or phonons, as the bare bands' conductivity masses, averaged over each edge's carriers at 300 K", "program": "The DFT code and BoltzTraP2 26.3.1", "known_error": "In our tests against HSE06 with spin–orbit coupling, r²SCAN's mean masses were 8% off for the electrons of 12 semiconductors and 13% off for the holes of nine, which were mostly too light."}, "notes": ["A carrier's mass is the harmonic mean over directions.", "The distance to the next band is the least at one k-point, among the states within 0.1 eV of the edge.", "Spin–orbit coupling on its heavy atoms can change the masses markedly.", "Coordinates of k are in the reciprocal axes of the conventional cell.", "The remaining notes are on the crystal's structure and ground state.", "Without spin–orbit coupling, a narrow gap in r²SCAN+rVV10 of a compound of Sb, Te, Hg or Tl can be too wide as well as too narrow.", "With spin–orbit coupling a gap in r²SCAN+rVV10 is usually too narrow, so it needn't be nearer the real one than the gap without."], "caution": "Some of these results are doubtful; see the notes after them.", "values": {"electron_mass_mₑ": 1.2, "electron_masses_by_direction_mₑ": {"in the ab plane": 1.4, "along c": 0.97}, "electron_density_of_states_mass_mₑ": 1.9, "effective_density_of_conduction_states_at_300_K_per_cm3": 6.7e+19, "conduction_bottom_at": "M", "distance_to_the_next_conduction_band_eV": 0.0, "hole_mass_mₑ": 1.0, "hole_masses_by_direction_mₑ": {"in the ab plane": 0.7, "along c": 7.7}, "hole_density_of_states_mass_mₑ": 3.4, "effective_density_of_valence_states_at_300_K_per_cm3": 1.5e+20, "valence_top_at": "near k = (0.16, 0.16, 0.08)", "distance_to_the_next_valence_band_eV": 0.89}, "structure": {"cell": {"a": 4.496, "c": 10.56}, "sites": [["Ba", "2g", 0, 0.5, 0.3661], ["Sn", "1a", 0, 0, 0], ["Te", "2g", 0, 0.5, 0.7986], ["F", "1c", 0.5, 0.5, 0.5], ["F", "1d", 0, 0, 0.5]], "relaxed_in": "r²SCAN+rVV10", "starting_structure": "a calculated one from the Open Quantum Materials Database"}, "ground_state": {"method": "r²SCAN+rVV10", "program": "dft", "energy_above_hull_meV_per_atom": 84, "magnetic_order": "none"}, "notes_on_the_results": {"notes": ["Two bands meet at the conduction bottom, to within 5 meV.", "HSE06 puts the conduction bottom at Z, so the electrons' masses may differ from these.", "HSE06 puts the valence top near k = (0.17, 0.17, 0), so the holes' masses may differ from these."]}, "run_times": {"this_property": ["r²SCAN+rVV10 single point with band energies, 3 runs (7 atoms, 75 k-points): from 7 s (bands at 1 k-point) to 13 s (bands at 43 k-points) on 4 vCPUs (AMD EPYC), summing to 33 s.", "r²SCAN+rVV10 single point with band energies, 4 runs (7 atoms, 75 k-points): from 10 s (bands at 197 k-points) to 15 s (bands at 320 k-points) on 16 vCPUs, summing to 48 s.", "BoltzTraP2, band interpolation and Boltzmann transport (7 atoms, 3 bands, 484 irreducible k-points): 16 s on 4 vCPUs (AMD EPYC).", "Together these used 16 vCPU-minutes."]}}